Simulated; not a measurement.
{"formula": "Nb2SeBr3", "space_group": "C2/m", "property": "band gap", "method": {"name": "HSE06, without phonons or spin–orbit coupling", "program": "dft", "known_error": "In our tests HSE06 closed several narrow gaps, of up to 0.3 eV, and an optical one of 0.75 eV. A zero can also be false where the real crystal has a lower symmetry."}, "notes": ["The calculation keeps the crystal's symmetry, so it could miss a gap that needs orbitals or charges to order, or atoms to pair."], "values": {"band_gap_eV": 0.0}, "structure": {"cell": {"a": 27.26, "b": 3.454, "c": 6.17, "beta": 94.28}, "sites": [["Nb", "4i", 0.12, 0, 0.3361], ["Nb", "4i", 0.3742, 0, 0.023], ["Se", "4i", 0.446, 0, 0.7815], ["Br", "4i", 0.0696, 0, 0.7233], ["Br", "4i", 0.196, 0, 0.1002], ["Br", "4i", 0.3218, 0, 0.4051]], "relaxed_in": "r²SCAN+rVV10", "starting_structure": "a calculated one from the Alexandria database"}, "ground_state": {"method": "r²SCAN+rVV10", "program": "dft", "energy_above_hull_meV_per_atom": 12, "band_gap_eV": 0.0, "magnetic_order": "none"}, "run_times": {"this_property": ["HSE06 single point with band energies (12 atoms, 64 k-points, bands at 6 k-points): 18 s on 16 vCPUs (AMD EPYC).", "HSE06 single point (12 atoms, 64 k-points): 32 s on 16 vCPUs (Intel Xeon).", "Together these used 13 vCPU-minutes."]}}